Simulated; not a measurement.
{"material": "amorphous SiO₂/largely crystalline HfO₂ with an oxide layer of 75% Ta and 25% Pm", "family": "dipole layers between amorphous silica and largely crystalline hafnia", "design": {"dopant": "Pm", "codopant": "Ta", "share": 75}, "added_cations_1e14_per_cm2": {"Pm": 1.81, "Ta": 5.44}, "method": "Learned potentials made this structure. NEP89 quenched the two films, and PET-MAD relaxed them, and then, with every mass set to 25 u, melted the middle of the stack at 5000 K, held it at 3200 K for 4.5 ps, cooled it to 1400 K in 9 ps and then to 100 K, and relaxed it. r²SCAN in our DFT code at 500 eV (PAW, Γ point, dipole correction) then relaxed it for up to 12 steps, towards 0.12 eV/Å. Atoms tagged 0 stayed where the potentials put them, and those tagged 2 moved as one body. The undoped stacks' and crystalline oxides' values were calculated beforehand in our DFT code, with the same PAW files. A threshold shift is the vacuum step of a blank, which is the same stack with a layer of HfO₂, less this stack's. The learned potential is poor for open 4f shells, so it melted La in place of Pm, and only the DFT relaxation tells the two apart. There Pm is trivalent, with its 4f electrons held in the core, so their levels are left out of the gap.", "check_against_measurements": "This method missed its check: for six elements, differences between mean shifts were 0.32 V off, where 0.25 was allowed and predicting no change gives 0.44. That supports a large change's direction, and not its size. The other quantities are unchecked. No measured shift was compared for Pm.", "limits": "There is no silicon channel, gate metal or fixed charge, and the layer was put at the interface by hand. The potentials have no explicit long-range electrostatics. PET-MAD's energies favour large dipoles more than r²SCAN's do, so it probably exaggerates differences between layers. The slab's free faces can set its gap. The melt's height is fixed by an assumed volume for each oxide, which the added thickness mostly repeats.", "note": "This is one small glass. Its step scatters from glass to glass by 0.6 to 1.2 V, depending on the layer, so only the mean of many is a prediction. A state's shares are as our DFT code divides it among the atoms, and another division would give other shares.", "caution": "Some of these results are doubtful; see the notes after them.", "zero_of_the_shifts": "The blank only adds HfO₂ to HfO₂, which should shift nothing, yet its vacuum step lies 0.26 ± 0.05 V from that of the stack with no layer, for an unknown cause. So the zero of these shifts is unsure by about that much, and those from the blank were mostly more negative than the measured ones. This layer's mean shift is negative from the blank and positive from the stack with no layer, so the calculation doesn't show which way it moves a threshold.", "threshold_shift_of_all_cells_V": {"mean": -0.23, "standard_error": 0.068, "cells": 128, "mean_from_the_stack_with_no_layer": 0.035}, "r2SCAN": {"vacuum_step_hafnia_less_silica_eV": 0.779, "slab_gap_eV": 3.264, "highest_filled_state_shares": {"Si": 0.0, "O": 0.95, "Hf": 0.03, "Ta": 0.01, "Pm": 0.01}, "lowest_empty_state_shares": {"Si": 0.31, "O": 0.69, "Hf": 0.0, "Ta": 0.0, "Pm": 0.0}, "threshold_shift_V": -2.8, "largest_force_left_eV_per_angstrom": 0.106, "dopants": {"Pm": {"effective_coordination_number": 5.26, "oxygen_bond_angstrom": 2.348, "share_of_its_oxygens_on_Si": 0.18, "share_of_its_oxygens_on_Hf": 0.55}, "Ta": {"effective_coordination_number": 5.03, "oxygen_bond_angstrom": 1.94, "share_of_its_oxygens_on_Si": 0.28, "share_of_its_oxygens_on_Hf": 0.62}}, "Si_O_Si_bridges": 42, "oxygens_on_one_Si": 11, "O_O_bonds": 0}, "structure_from_the_learned_potentials": {"cell_angstrom": [10.5, 10.5, 30.0], "elements": "Si O O Si O O Si O O O O O O O O O O O Si Si O Si O O O O Si Si O O Si O O Si Si O Si O Si Si O O O O Si Si O O O O O O O Si Si O O O Si Si Si O O Si O O O Si O O O Si O Hf Hf O Hf O O O Hf O O Hf O O O O O O Hf Hf Hf O O O O Hf O Hf Hf O O Hf Hf O O Hf O Hf Hf O Hf O Hf O Hf O O O O O Hf O O Hf O O O Hf O O O O O O O O O O O Hf O Hf Ta O O Ta O O Pm Ta O O O O O O O O Ta O Ta O Pm O Ta O O O", "tags": "11011001011100100110111101100100010001010000011110010010001101101000101011122212211221222112121122221112122112222112111122112212112121122122111211111111111111111111111111", "positions_angstrom": [[3.912, 9.841, 11.69], [3.304, 6.71, 9.973], [6.627, 9.704, 5.574], [0.525, 1.055, 10.99], [7.643, 9.799, 13.067], [6.718, 4.893, 7.768], [4.509, 2.993, 8.481], [5.927, 2.882, 9.278], [7.6, 8.615, 7.866], [3.274, 4.811, 15.455], [9.562, 7.267, 14.301], [9.256, 9.339, 9.986], [5.556, 5.339, 5.43], [1.045, 4.351, 6.091], [4.182, 9.939, 10.084], [8.348, 3.036, 8.431], [1.243, 9.675, 5.705], [7.502, 4.619, 10.364], [8.781, 5.614, 10.572], [0.204, 8.68, 6.481], [2.815, 8.67, 11.842], [0.43, 0.314, 13.812], [3.526, 0.778, 12.34], [0.912, 7.757, 10.417], [4.457, 6.346, 7.55], [0.013, 0.207, 12.232], [2.311, 7.285, 11.169], [7.862, 9.688, 6.651], [9.864, 2.401, 6.394], [9.992, 4.758, 9.836], [4.021, 10.445, 8.59], [7.293, 3.114, 5.983], [2.915, 6.08, 5.457], [10.147, 3.252, 9.4], [3.371, 5.82, 8.613], [4.822, 3.277, 6.901], [7.117, 3.914, 9.011], [1.101, 10.462, 9.958], [1.555, 5.878, 6.347], [5.906, 7.809, 15.938], [3.652, 4.265, 9.03], [3.831, 10.454, 5.47], [1.917, 5.953, 7.928], [3.85, 1.557, 8.68], [6.113, 4.17, 6.429], [2.537, 2.029, 12.728], [7.022, 7.289, 12.57], [9.079, 5.641, 12.117], [8.963, 9.222, 15.902], [1.891, 1.73, 6.323], [5.171, 9.845, 7.609], [1.612, 2.178, 11.361], [8.015, 0.734, 7.139], [0.844, 2.901, 6.827], [6.723, 8.823, 12.156], [9.223, 9.119, 5.973], [2.683, 10.059, 7.755], [0.941, 3.118, 8.441], [0.322, 9.063, 9.671], [7.995, 8.458, 9.468], [2.395, 0.167, 6.268], [2.134, 6.175, 12.322], [5.215, 9.307, 12.447], [8.362, 2.306, 6.96], [1.545, 1.504, 13.92], [4.749, 7.971, 5.551], [0.517, 7.113, 6.089], [4.431, 6.442, 5.936], [8.477, 6.91, 9.687], [0.293, 8.938, 8.088], [9.836, 1.98, 10.286], [5.069, 9.499, 6.01], [1.956, 8.172, 17.134], [5.89, 3.772, 19.109], [0.298, 7.403, 19.118], [3.722, 9.139, 22.75], [4.839, 7.391, 23.039], [6.204, 0.388, 24.511], [9.802, 5.676, 19.455], [3.72, 5.644, 22.75], [4.837, 0.39, 23.036], [0.934, 9.471, 14.45], [0.558, 4.217, 14.051], [7.502, 9.133, 24.14], [3.722, 2.142, 22.748], [1.328, 9.27, 19.544], [8.972, 5.637, 22.751], [6.248, 2.134, 22.553], [8.646, 0.384, 24.562], [9.716, 3.704, 20.919], [8.294, 5.615, 20.684], [2.254, 9.138, 24.144], [2.983, 5.502, 20.163], [3.398, 3.891, 24.563], [10.111, 0.508, 20.931], [1.652, 5.747, 18.425], [8.646, 3.882, 24.56], [4.836, 3.892, 23.036], [8.651, 7.385, 24.568], [7.499, 2.133, 24.137], [5.776, 7.43, 19.296], [1.542, 6.551, 15.203], [7.178, 2.197, 18.96], [2.251, 2.14, 24.139], [2.943, 6.266, 16.754], [0.955, 3.89, 24.512], [8.973, 9.133, 22.75], [3.006, 8.933, 20.711], [7.19, 7.353, 20.768], [10.09, 7.385, 23.042], [10.086, 3.885, 23.037], [1.002, 9.128, 22.559], [7.502, 5.634, 24.14], [9.904, 7.201, 17.352], [8.127, 9.16, 20.637], [3.403, 7.392, 24.57], [3.27, 2.141, 20.334], [6.128, 4.162, 17.15], [3.89, 0.319, 21.008], [4.447, 3.968, 20.789], [6.25, 9.131, 22.555], [6.21, 7.385, 24.513], [7.527, 5.439, 16.89], [4.253, 5.891, 18.638], [6.205, 3.888, 24.511], [2.251, 5.64, 24.143], [9.313, 9.39, 18.98], [0.998, 2.134, 22.555], [3.773, 0.25, 16.678], [0.271, 3.998, 18.725], [6.249, 5.635, 22.555], [4.446, 7.42, 20.91], [0.999, 5.634, 22.557], [9.729, 2.047, 18.932], [7.268, 3.805, 20.771], [3.397, 0.391, 24.561], [8.971, 2.132, 22.747], [6.557, 9.291, 19.292], [0.96, 7.384, 24.518], [0.956, 0.39, 24.512], [3.89, 9.035, 18.86], [0.253, 8.11, 15.793], [1.949, 3.73, 20.043], [10.087, 0.384, 23.037], [8.392, 2.211, 20.489], [7.421, 1.233, 16.031], [4.354, 7.468, 16.016], [8.218, 6.259, 13.746], [7.633, 0.578, 21.002], [8.253, 4.765, 14.919], [9.82, 3.003, 15.663], [7.913, 10.31, 14.95], [9.673, 7.602, 20.925], [6.976, 5.633, 19.064], [3.085, 3.484, 13.079], [9.017, 4.294, 17.491], [9.546, 0.897, 14.452], [6.844, 8.873, 10.509], [4.537, 2.239, 18.844], [1.949, 7.145, 20.551], [0.091, 0.311, 19.068], [0.683, 10.42, 17.218], [2.548, 9.956, 17.708], [0.96, 3.301, 17.087], [5.92, 0.498, 17.741], [2.058, 1.022, 19.061], [2.135, 5.047, 13.942], [6.236, 9.353, 15.588], [6.797, 6.722, 15.103], [6.552, 7.384, 17.379]]}, "structure_after_r2SCAN": {"cell_angstrom": [10.5, 10.5, 30.0], "elements": "Si O O Si O O Si O O O O O O O O O O O Si Si O Si O O O O Si Si O O Si O O Si Si O Si O Si Si O O O O Si Si O O O O O O O Si Si O O O Si Si Si O O Si O O O Si O O O Si O Hf Hf O Hf O O O Hf O O Hf O O O O O O Hf Hf Hf O O O O Hf O Hf Hf O O Hf Hf O O Hf O Hf Hf O Hf O Hf O Hf O O O O O Hf O O Hf O O O Hf O O O O O O O O O O O Hf O Hf Ta O O Ta O O Pm Ta O O O O O O O O Ta O Ta O Pm O Ta O O O", "tags": "11011001011100100110111101100100010001010000011110010010001101101000101011122212211221222112121122221112122112222112111122112212112121122122111211111111111111111111111111", "positions_angstrom": [[3.943, 9.869, 11.688], [3.308, 6.728, 9.959], [6.627, 9.704, 5.574], [0.567, 1.104, 10.986], [7.656, 9.981, 13.029], [6.718, 4.893, 7.768], [4.509, 2.993, 8.481], [5.931, 2.878, 9.261], [7.6, 8.615, 7.866], [3.315, 4.878, 15.452], [9.672, 7.314, 14.243], [9.27, 9.355, 9.976], [5.556, 5.339, 5.43], [1.045, 4.351, 6.091], [4.195, 9.927, 10.07], [8.348, 3.036, 8.431], [1.243, 9.675, 5.705], [7.501, 4.632, 10.354], [8.773, 5.64, 10.57], [0.204, 8.68, 6.481], [2.84, 8.702, 11.831], [0.485, 0.443, 13.818], [3.587, 0.841, 12.269], [0.937, 7.793, 10.41], [4.457, 6.346, 7.55], [0.06, 0.283, 12.238], [2.328, 7.314, 11.17], [7.862, 9.688, 6.651], [9.864, 2.401, 6.394], [9.975, 4.8, 9.781], [4.021, 10.445, 8.59], [7.293, 3.114, 5.983], [2.915, 6.08, 5.457], [10.166, 3.286, 9.414], [3.371, 5.82, 8.613], [4.822, 3.277, 6.901], [7.117, 3.914, 9.011], [1.1, 10.503, 9.935], [1.555, 5.878, 6.347], [5.963, 7.935, 15.878], [3.652, 4.265, 9.03], [3.831, 10.454, 5.47], [1.917, 5.953, 7.928], [3.85, 1.557, 8.68], [6.113, 4.17, 6.429], [2.61, 2.106, 12.68], [7.165, 7.419, 12.518], [9.117, 5.634, 12.099], [9.038, 9.318, 15.788], [1.891, 1.73, 6.323], [5.171, 9.845, 7.609], [1.668, 2.228, 11.31], [8.015, 0.734, 7.139], [0.844, 2.901, 6.827], [6.782, 8.939, 12.149], [9.223, 9.119, 5.973], [2.683, 10.059, 7.755], [0.941, 3.118, 8.441], [0.335, 9.093, 9.674], [7.994, 8.489, 9.477], [2.395, 0.167, 6.268], [2.145, 6.199, 12.302], [5.245, 9.33, 12.439], [8.362, 2.306, 6.96], [1.641, 1.582, 13.874], [4.749, 7.971, 5.551], [0.517, 7.113, 6.089], [4.431, 6.442, 5.936], [8.445, 6.935, 9.69], [0.293, 8.938, 8.088], [9.857, 2.021, 10.299], [5.069, 9.499, 6.01], [2.058, 8.291, 17.051], [5.995, 3.827, 19.087], [0.33, 7.552, 19.08], [3.787, 9.288, 22.677], [4.904, 7.54, 22.966], [6.27, 0.537, 24.438], [9.817, 5.833, 19.396], [3.786, 5.793, 22.678], [4.902, 0.539, 22.963], [0.992, 9.585, 14.416], [0.596, 4.238, 14.104], [7.568, 9.282, 24.067], [3.787, 2.291, 22.676], [1.4, 9.418, 19.476], [9.038, 5.786, 22.678], [6.314, 2.283, 22.48], [8.712, 0.533, 24.489], [9.812, 3.822, 20.838], [8.311, 5.768, 20.626], [2.319, 9.287, 24.071], [3.035, 5.657, 20.078], [3.463, 4.04, 24.49], [10.186, 0.713, 20.843], [1.684, 5.875, 18.359], [8.712, 4.031, 24.488], [4.902, 4.041, 22.964], [8.717, 7.534, 24.495], [7.564, 2.282, 24.064], [5.803, 7.616, 19.232], [1.614, 6.643, 15.135], [7.246, 2.237, 18.935], [2.317, 2.289, 24.066], [3.024, 6.38, 16.716], [1.021, 4.039, 24.44], [9.039, 9.282, 22.677], [3.038, 9.068, 20.671], [7.221, 7.514, 20.688], [10.156, 7.534, 22.969], [10.152, 4.034, 22.964], [1.068, 9.278, 22.486], [7.567, 5.783, 24.067], [9.973, 7.338, 17.292], [8.179, 9.31, 20.568], [3.468, 7.541, 24.497], [3.328, 2.28, 20.258], [6.161, 4.249, 17.12], [3.902, 0.459, 20.943], [4.517, 4.116, 20.682], [6.315, 9.28, 22.482], [6.275, 7.534, 24.44], [7.535, 5.545, 16.87], [4.255, 6.137, 18.54], [6.271, 4.037, 24.438], [2.316, 5.789, 24.07], [9.397, 9.527, 18.929], [1.064, 2.283, 22.482], [3.891, 0.362, 16.639], [0.316, 4.16, 18.664], [6.315, 5.784, 22.482], [4.48, 7.557, 20.845], [1.065, 5.783, 22.484], [9.792, 2.173, 18.834], [7.368, 3.915, 20.709], [3.463, 0.54, 24.488], [9.036, 2.282, 22.674], [6.627, 9.471, 19.185], [1.025, 7.534, 24.445], [1.021, 0.539, 24.439], [3.957, 9.176, 18.819], [0.343, 8.204, 15.742], [2.022, 3.864, 19.947], [10.153, 0.533, 22.964], [8.514, 2.311, 20.442], [7.508, 1.348, 16.061], [4.419, 7.561, 15.881], [8.292, 6.335, 13.734], [7.724, 0.704, 21.013], [8.295, 4.844, 14.909], [9.782, 3.133, 15.685], [7.97, 10.452, 14.932], [9.711, 7.752, 20.866], [6.97, 5.751, 19.026], [3.149, 3.561, 13.023], [9.022, 4.405, 17.467], [9.62, 1.069, 14.456], [6.86, 8.99, 10.49], [4.635, 2.301, 18.801], [1.981, 7.279, 20.477], [0.176, 0.457, 18.971], [0.753, 10.51, 17.14], [2.64, 10.079, 17.646], [0.957, 3.428, 17.019], [5.977, 0.648, 17.694], [2.128, 1.16, 18.96], [2.16, 5.091, 13.96], [6.306, 9.49, 15.576], [6.882, 6.866, 15.044], [6.574, 7.493, 17.323]]}, "notes_on_the_results": {"known_limit": "Where our DFT code holds a lanthanide's 4f shell in the core, it uses pslibrary's PAW files with an added f projector. That projector was set by agreement with VASP, so a repeat in VASP isn't wholly independent. "}, "run_times": ["melt and quench of 2 cells with the learned potential PET-MAD, 64 runs (170 atoms): 2,063 to 6,745 s each on 4 vCPUs (AMD EPYC, Intel Xeon).", "r²SCAN relaxation in our DFT code, 128 runs (170 atoms): 132 to 729 s each on 16 vCPUs (AMD EPYC, Intel Xeon).", "HSE06 single point in our DFT code, 4 runs (170 atoms): 686 to 1,830 s each on 16 vCPUs (AMD EPYC, Intel Xeon)."]}